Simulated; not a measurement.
{"title": "Mg dissolved in Hf", "series": ["Guests in Hf, on the host's site", "Mg in elemental metals, on the host's site"], "method": "Plane-wave PAW DFT in our DFT code, in a neutral periodic cell of the ideal crystal, of fixed size, at 0 K, with no zero-point energy or spin–orbit coupling. The learned potential PET-MAD-S 1.6 proposed starting structures, and gives none of the values. r²SCAN relaxed them with quicker settings: a 2×2×2 k-mesh, a smearing of 0.2 eV, coarser grids, larger cores for a host's late metals, and plane waves that fade out around 390 eV. r²SCAN's energies are single points at those structures, on a 5×5×5 mesh (interpolated from a coarser one) with that cutoff at 390 eV and a search for lower electronic and magnetic states, and are extrapolated from a smearing of 0.1 eV to none. PBEsol, RPBE and optB86b-vdW gave single points on the coarse mesh, with spin only where r²SCAN has moments and with those structures stretched to each one's own lattice, and take r²SCAN's correction for the mesh.", "definitions": "A solution energy is that of putting one guest atom in the crystal, and is positive where that costs energy. The guest comes from hexagonal close-packed Mg. A removed host atom joins the host. A relaxation volume is by how much the defect would swell the crystal at a fixed shape (which the bulk modulus also assumes), from the cell's pressure. The strain energy is roughly what that swelling would take off the solution energy, and hasn't been taken off. A route's highest saddle includes the making of any vacancy, and so is its activation energy in equilibrium, along its easiest direction. Routes and sites that aren't listed aren't compared, and may be lower.", "known_errors": "These solution energies haven't been checked against measurements. In metals, solutes' activation energies by vacancies were on average 6% off the measured ones, and their differences 74%. That misses our mark for the differences. In tests, a final mesh 1.6 times as dense moved 9 solution energies by 0.03 eV on average (0.9% of their size, and 0.06 eV at most). Cells of twice the size moved 15 solution energies by 0.05 eV on average (1.4% of their size, and 0.19 eV at most). VASP in our DFT code's place moved 9 solution energies by 0.01 eV on average (0.3% of their size, and 0.03 eV at most).", "host": {"name": "Hf", "structure": "hexagonal close-packed", "space_group": "P6_3/mmc (194)", "r²SCAN lattice constants, Å": [3.199, 3.199, 5.047], "r²SCAN bulk modulus, GPa": 110, "supercell": "96 sites, at least 12.79 Å from their images"}, "sites": {"on the Hf site": {"solution energy, eV": {"r²SCAN": 0.29, "PBEsol": 0.29, "RPBE": 0.25, "optB86b-vdW": 0.29}, "agreement": "r²SCAN, PBEsol, RPBE and optB86b-vdW put it from 0.25 to 0.29 eV, a spread of 14% of r²SCAN's value.", "in r²SCAN": {"guest's nearest atoms' distances, Å": {"Hf": [3.13, 3.13, 3.13, 3.13, 3.13, 3.14, 3.19, 3.19, 3.19, 3.19, 3.19, 3.19]}, "guest's moment, μB": 0.0, "relaxation volume, Å³": -1.6, "those distances in the perfect crystal, Å": {"Hf": [3.13, 3.13, 3.13, 3.13, 3.13, 3.13, 3.2, 3.2, 3.2, 3.2, 3.2, 3.2]}, "guest's distance from the site, Å": 0.0, "largest move of a host atom, Å": 0.05, "strain energy of the fixed cell, eV": 0.0, "atoms around the guest (x y z from it, Å)": "Hf -1.61 -0.93 -2.52; Hf 0.00 1.85 -2.52; Hf 0.00 1.85 2.52; Hf -1.60 -0.93 2.53; Hf 1.61 -0.93 -2.53; Hf 1.61 -0.93 2.53; Hf 1.57 -2.77 0.00; Hf 3.19 0.02 0.00; Hf 1.61 2.75 0.00; Hf -1.58 -2.77 0.00; Hf -3.19 0.02 0.00; Hf -1.62 2.75 0.00"}}}, "compared": {"each route's highest saddle over the guest on its lowest site, eV": {"by vacancies": {"r²SCAN": 3.5, "PBEsol": 3.22, "RPBE": 3.16, "optB86b-vdW": 3.2}}}, "run_times": ["r²SCAN relaxation of the perfect supercell, in our DFT code (96 atoms): 105 s on 16 vCPUs (AMD EPYC).", "r²SCAN single points at the full cutoff, on the fine mesh with a search for lower electronic states, and on the coarse mesh, in our DFT code (96 atoms): 1,167 s on 32 vCPUs (AMD EPYC).", "single points in PBEsol, RPBE, optB86b-vdW, in our DFT code (96 atoms): 333 s on 8 vCPUs (AMD EPYC).", "relaxations of a reference crystal or molecule in each functional, in our DFT code, 4 runs (2 atoms): 6 to 14 s each on 8 vCPUs (AMD EPYC).", "a search for single sites' forms with the learned potential PET-MAD-S 1.6, which only proposes structures (96 atoms): 48 s on 4 vCPUs (AMD EPYC).", "r²SCAN relaxations of one site, in our DFT code (96 atoms): 176 s on 8 vCPUs (AMD EPYC 9755).", "r²SCAN single points at the full cutoff, on the fine mesh with a search for lower electronic states, and on the coarse mesh, in our DFT code (96 atoms): 51 s on one H100.", "single points in PBEsol, RPBE, optB86b-vdW, in our DFT code (96 atoms): 13 s on one H100."]}